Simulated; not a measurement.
{"formula": "C10H9NO", "space_group": "P2_1", "property": "spin–orbit splittings at the band edges", "method": {"name": "r²SCAN with spin–orbit coupling", "program": "dft", "known_error": "In our tests on 11 semiconductors with no atom heavier than tellurium, r²SCAN's split-off energies were typically 5% under the measured ones (in Carrier and Wei, arXiv:cond-mat/0403409), while its gaps are usually too narrow, and its spin splittings have had only one test against measurement (Sakano et al., arXiv:1205.3005)."}, "notes": ["The bands, and so the gap, were made self-consistent with spin–orbit coupling, with no atom moved.", "Coordinates of k are in the reciprocal axes of the conventional cell.", "The remaining notes are on the crystal's structure and ground state.", "In a crystal of molecules, the gap in r²SCAN+rVV10 was typically 35 to 45% narrower than by G₀W₀ in our tests."], "structure": {"cell": {"a": 7.089, "b": 5.411, "c": 10.179, "beta": 99.35}, "sites": [["C", "2a", 0.146, 0.0155, 0.3722], ["C", "2a", 0.1756, 0.0151, 0.5104], ["C", "2a", 0.2084, 0.8177, 0.3033], ["C", "2a", 0.2221, 0.2042, 0.0208], ["C", "2a", 0.2492, 0.0319, 0.8022], ["C", "2a", 0.2705, 0.8171, 0.5809], ["C", "2a", 0.2973, 0, 0.9529], ["C", "2a", 0.3013, 0.619, 0.3728], ["C", "2a", 0.3074, 0.8097, 0.7288], ["C", "2a", 0.3336, 0.6194, 0.5108], ["H", "2a", 0.0753, 0.1702, 0.3174], ["H", "2a", 0.095, 0.059, 0.7731], ["H", "2a", 0.1244, 0.1696, 0.5624], ["H", "2a", 0.1831, 0.8155, 0.1956], ["H", "2a", 0.2361, 0.8273, 0.9828], ["H", "2a", 0.3167, 0.1987, 0.77], ["H", "2a", 0.3462, 0.4638, 0.3182], ["H", "2a", 0.4085, 0.4682, 0.5664], ["H", "2a", 0.4517, 0.9923, 0.9865], ["O", "2a", 0.3815, 0.6299, 0.789], ["N", "2a", 0.1621, 0.3699, 0.0725]], "relaxed_in": "r²SCAN+rVV10", "starting_structure": "a measured one from the Crystallography Open Database"}, "values": {"r²SCAN_gap_without_the_coupling_eV": 3.37, "r²SCAN_gap_with_the_coupling_eV": 3.37, "valence_top_at": "Γ", "conduction_bottom_at": "near k = (0, 0.42, 0.33)", "valence_spin_splitting_meV": 0, "valence_spin_splitting_coefficient_α_eV_Å": "under 0.05", "conduction_spin_splitting_meV": 0}, "ground_state": {"method": "r²SCAN+rVV10", "program": "dft", "energy_above_hull_meV_per_atom": 208, "magnetic_order": "none"}, "notes_on_the_results": {"notes": ["Without the coupling, neither edge is a threefold level that lies clear of the other bands, so no split-off energy is given.", "Spins at the valence edge: the band's two branches lie within 1 meV of each other. Near Γ they have no splitting that is linear in k, or one with a coefficient under 0.05 eV Å.", "Spins at the conduction edge: the band's two branches lie within 1 meV of each other. The edge lies 0.142 Å⁻¹ from the zone-boundary point k = (0, 0.5, 0.5), where time reversal makes them meet, and 29 meV lower than the band there. That is more than the splitting, so the edge has been moved by something else, and no linear coefficient describes it.", "The remaining notes are on the crystal's structure and ground state.", "Its volume ends 9% smaller than in the measured structure from which it began. The calculation leaves out thermal and zero-point expansion."]}, "run_times": {"this_property": ["r²SCAN single point, 2 runs (42 atoms): 7 s (32 k-points) and 15 s (120 k-points) on 16 vCPUs (AMD EPYC).", "r²SCAN single point with band energies, 2 runs (42 atoms, 32 k-points): 10 s (bands at 21 k-points) and 22 s (bands at 85 k-points) on 16 vCPUs (AMD EPYC).", "r²SCAN+SOC single point with band energies (42 atoms, 32 k-points, with a search for the band edges over many further k-points): 43 s on 16 vCPUs (AMD EPYC).", "Together these used 26 vCPU-minutes."]}}